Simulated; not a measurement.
{"formula": "HfTiO4", "space_group": "P-1", "property": "point defect", "of": {"defect": "Al on Hf's site"}, "method": {"name": "HSE06 supercell at one k-point, with the atoms relaxed from where r²SCAN left them after a search in PBEsol, and corrected for its size, with r²SCAN's changes of energy in a larger supercell of 192 atoms", "program": "VASP 6.6.1, with our DFT code for the band gap and the permittivities, and pydefect 0.10.1 for the correction", "known_error": "Only two deep acceptors' levels were checked, which were 0.06 and 0.13 eV deeper than measured; those tests had no larger supercell and no relaxation in the hybrid."}, "notes": ["Charges from +3 to −1 were calculated, in a supercell of 96 atoms whose images lie 10.7 Å apart. There, at one mean-value k-point, away from Γ, VASP relaxed 54 defect structures with PBEsol, and then, with r²SCAN, the best at each charge that the defect held. A relaxation stops, often at its first step in the second functional, once it is predicted to gain under 4 meV more in the first or 8 meV in the second, and that gain is counted. One that runs out of steps may have up to 50 meV left. The size correction (after Kumagai and Oba) uses a static permittivity of 18 to 30 by axis.", "This Al has no valence electron left to give once the defect's charge is −1, so at +1 and +3 the further holes are on the host's atoms. Only the nearest neighbours are listed, so longer bonds may be left out.", "The remaining notes are on the crystal's structure and ground state.", "In a wide-gap oxide of Ti, V, Nb, Ta, Mo or W, the gap in r²SCAN is typically 0 to 15% below the measured edge of absorption, by our tests."], "caution": "Some of these results are doubtful; see the notes after them.", "structure": {"cell": {"a": 4.88, "b": 5.021, "c": 5.354, "alpha": 94.65, "beta": 92.22, "gamma": 94.22}, "sites": [["Hf", "2i", 0.0248, 0.2801, 0.2184], ["Ti", "2i", 0.473, 0.2427, 0.6911], ["O", "2i", 0.218, 0.0831, 0.8826], ["O", "2i", 0.2474, 0.5915, 0.0779], ["O", "2i", 0.2557, 0.524, 0.5628], ["O", "2i", 0.291, 0.0434, 0.3849]], "relaxed_in": "r²SCAN", "starting_structure": "an ordered model of a disordered alloy, made by putting other elements into a structure from the Materials Project or the Crystallography Open Database and relaxing it with the learned potential PET-OMat"}, "values": {"host_band_gap_eV": 4.95, "stable_charges": [3, 2, 1, -1], "transition_levels": [{"charges": "+3/+2", "above_valence_band_eV": 0.26, "below_conduction_band_eV": 4.7}, {"charges": "+2/+1", "above_valence_band_eV": 0.94, "below_conduction_band_eV": 4.02}, {"charges": "+1/-1", "above_valence_band_eV": 1.44, "below_conduction_band_eV": 3.51}]}, "ground_state": {"method": "r²SCAN", "program": "our DFT code", "energy_above_hull_meV_per_atom": 16, "magnetic_order": "none"}, "notes_on_the_results": {"notes": ["VASP then relaxed the perfect cell and six of the defect's structures in HSE06, on the same lattice. The perfect cell's atoms moved by up to 0.02 Å, which gained 0.07 eV, and the defect's structures were given the same moves beforehand. The valence-band top is the perfect cell's highest level, moved by r²SCAN's step from its k-point to the true top. The gap of 4.95 eV is HSE06's by our DFT code on r²SCAN's structure, plus the 0.04 eV by which relaxing widened it at the cell's k-point. These values leave out spin–orbit coupling, which hardly changes the ground state's gap.", "With r²SCAN, VASP also relaxed the states that are stable or nearly so in a larger supercell, of 192 atoms whose images lie 13.5 Å apart, and corrected them likewise. That changed their energies by +0.29 eV at +3, +0.12 eV at +2, +0.04 eV at +1, −0.02 eV at 0 and +0.01 eV at −1. HSE06 wasn't run in that cell, and its energies at those charges are given the same changes. A still larger cell might move a level by up to as much again, either way.", "As the Fermi level rises through the gap, the defect's charge goes from +3 to +2, then +1, then −1. (+3/+2) lies 0.26 eV above the valence-band top and 4.70 eV below the conduction-band bottom. (+2/+1) lies 0.94 eV above the valence-band top and 4.02 eV below the conduction-band bottom. (+1/−1) lies 1.44 eV above the valence-band top and 3.51 eV below the conduction-band bottom. It takes more than one electron at once (negative U), and there the charge 0 lies 0.52 eV higher.", "Counting from the valence-band top, the study from r²SCAN's energies, in HSE06's gap of 4.91 eV on r²SCAN's structure, has (+3/+2) at 0.02 eV; (+2/+1) at 0.78 eV; (+1/−1) at 1.23 eV.", "At a charge of −1, it has 6 O at 1.90 to 2.07 Å, where Hf had 7 O at 2.04 to 2.33 Å (of which 1 O is now 3.01 Å away), and lies 0.3 Å off the site. At a charge of +1, it has 6 O at 1.90 to 2.00 Å, where Hf had 7 O at 2.04 to 2.33 Å (of which 1 O is now 2.72 Å away), and lies 0.4 Å off the site, and one O atom has moved 1.0 Å off its site, and two O have formed a bond of 1.47 Å. At a charge of +2, with one unpaired electron and 91% of the atoms' spin on two O, it has 6 O at 1.83 to 1.99 Å, where Hf had 7 O at 2.04 to 2.33 Å (of which 1 O is now 2.72 Å away), and lies 0.6 Å off the site, and one O atom has moved 0.9 Å towards the defect's site, and two O have formed a bond of 1.31 Å. At a charge of +3, it has 5 O at 1.81 to 1.97 Å, where Hf had 7 O at 2.04 to 2.33 Å (of which 2 O are now 2.63 to 2.79 Å away), and lies 0.7 Å off the site, and one O atom has moved 1.5 Å off its site, and two O have formed a bond of 1.41 Å.", "The defect's own relaxation in HSE06 gained 0.13 eV at +3, 0.13 eV at +2, 0.05 eV at +1, 0.02 eV at 0 and 0.01 eV at −1.", "That near the valence-band top, and at so high a charge, (+3/+2) may not lie in the gap at all, given the error of the correction for the cell's size.", "In the study in r²SCAN, the last hole at a charge of +3 is bound hardly more deeply, if at all, than one that traps itself in the perfect crystal, which gains 0.48 eV with its self-interaction avoided. So it may belong or pass to the host, and that charge may not be stable. In such a compound of Ti, HSE06's gap may be too wide as well as too narrow, and the levels' depths err with it."]}, "run_times": {"this_property": ["Our DFT code, r²SCAN single point (12 atoms, 80 k-points): 9 s on 4 vCPUs (Intel Xeon 6975P-C).", "Our DFT code, HSE06 single point with band energies (12 atoms, 48 k-points, bands at 8 k-points): 93 s on 16 vCPUs (AMD EPYC).", "Our DFT code, r²SCAN single point with band energies (12 atoms, 160 k-points, bands at 4 k-points): 17 s on 4 vCPUs (Intel Xeon 6975P-C).", "Our DFT code, r²SCAN DFPT Γ-point phonons, permittivity and Born charges with their ground state (12 atoms, 80 k-points, further k-points of its own for the field's response): 1.7 min on 4 vCPUs (Intel Xeon Platinum 8488C).", "pydefect, finite-size charge corrections, 72 runs: 1 to 4 s each on 4 vCPUs, summing to 2.7 min.", "Its runs, timed or not, include those on the perfect crystal, and the semilocal search for the defect's structures."]}}